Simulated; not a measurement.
{"formula": "KVO2(SO4)·3H2O", "space_group": "P2_1", "property": "orbital make-up of the electronic states", "method": {"name": "r²SCAN, with Löwdin's projections of the states", "program": "our DFT code", "known_error": "In our tests on 61 crystals, our DFT code and VASP agreed within 0.05 eV on a centre and 1 point on a share nine times in ten, but another choice of orbitals often changes a share by 10 to 60% of itself, and typically moves a centre by 0.1 eV, or by 0.3 for an early metal's d and 0.7 for a metal's p."}, "notes": ["Our DFT code projects the states on free atoms' orbitals, made orthogonal by Löwdin's method, and our own script averages over energy, so counts and shares are approximate.", "A shell's centre is the mean energy of the middle 80% of its filled states, over all its element's atoms, and its marks are the means around their 10% and 90% points. Its count includes its share of the bonds, so a formally empty shell has one too.", "What a shell has below the lowest energy that is counted, as in the 2s bands of N, O and F, is left out, so its count can be short.", "Energies are from the valence-band top, and states are counted down to −12 eV, or −17 for K 3p. A shell may have gaps between its marks, so its centre is a mean and needn't be a level. Weight in a distant band can pull a mark far out, and the centre too.", "The shares of the highest filled and the lowest empty state are means over any states that are degenerate with them. Those within 0.3 eV can differ, since a flatter band nearby can outweigh that state.", "The rest of the states lies in shells that aren't named, such as most elements' outer s, or in no orbital, as between the atoms. Most metals' empty p shells aren't projected on, so their neighbours' counts and shares take in part of that weight.", "The remaining notes are on the crystal's structure and ground state.", "In a chromate or an alkali metal's vanadate, the gap in r²SCAN can be too wide, as four were by 15 to 23% in our tests."], "structure": {"cell": {"a": 6.199, "b": 9.666, "c": 6.536, "beta": 107.1}, "sites": [["K", "2a", 0.1963, 0, 0.1868], ["V", "2a", 0.1162, 0.3459, 0.3747], ["H", "2a", 0.0368, 0.1131, 0.6584], ["H", "2a", 0.1841, 0.6174, 0.2606], ["H", "2a", 0.2677, 0.5583, 0.6941], ["H", "2a", 0.3095, 0.4229, 0.8201], ["H", "2a", 0.3914, 0.6937, 0.0764], ["H", "2a", 0.4722, 0.2015, 0.6862], ["S", "2a", 0.4189, 0.8516, 0.7338], ["O", "2a", 0.0418, 0.2903, 0.1325], ["O", "2a", 0.0571, 0.5579, 0.2744], ["O", "2a", 0.1834, 0.2048, 0.5209], ["O", "2a", 0.1849, 0.8739, 0.5833], ["O", "2a", 0.2059, 0.4654, 0.6939], ["O", "2a", 0.3765, 0.716, 0.2162], ["O", "2a", 0.4328, 0.3993, 0.3982], ["O", "2a", 0.4535, 0.7044, 0.7852], ["O", "2a", 0.4555, 0.9378, 0.9228]], "relaxed_in": "r²SCAN", "starting_structure": "a calculated one from the Materials Project"}, "values": {"filled_shells": {"K 3p": {"electrons_per_atom": 6.0, "centre_eV": -10.41, "lower_mark_eV": -10.5, "upper_mark_eV": -10.4}, "V 3d": {"electrons_per_atom": 2.9, "centre_eV": -2.65, "lower_mark_eV": -5.1, "upper_mark_eV": -1.3}, "H 1s": {"electrons_per_atom": 0.4, "centre_eV": -6.4, "lower_mark_eV": -7.1, "upper_mark_eV": -3.7}, "S 3p": {"electrons_per_atom": 1.2, "centre_eV": -6.0, "lower_mark_eV": -6.9, "upper_mark_eV": -3.3}, "O 2p": {"electrons_per_atom": 4.9, "centre_eV": -2.66, "lower_mark_eV": -6.6, "upper_mark_eV": -0.3}}, "shares_within_0.3_eV_of_the_valence_band_top_percent": {"O 2p": 98, "the rest": 1}, "shares_within_0.3_eV_of_the_conduction_band_bottom_percent": {"V 3d": 72, "O 2p": 23, "H 1s": 1, "the rest": 3}, "shares_of_the_highest_filled_state_percent": {"O 2p": 99, "the rest": 1}, "shares_of_the_lowest_empty_state_percent": {"V 3d": 74, "O 2p": 20, "H 1s": 2, "S 3p": 1, "the rest": 4}}, "ground_state": {"method": "r²SCAN", "program": "our DFT code", "energy_above_hull_meV_per_atom": 3, "magnetic_order": "none"}, "notes_on_the_results": {"notes": ["The highest energy at which K 3p holds most of the states is −10.33 eV, and the next band begins 1.10 eV above that."]}, "run_times": {"this_property": ["Our DFT code, r²SCAN single point with density of states (36 atoms, 60 k-points, 540-point k-mesh for the density of states): 2.0 min on 16 vCPUs (AMD EPYC)."]}}